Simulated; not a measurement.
{"title": "Electromigration barriers: the Ir adatom on IrSi(011)", "crystal": {"formula": "IrSi", "structure": "MnP type", "space group": "Pnma (62)", "r²SCAN conventional cell's edges in Å, and its angles": [5.542, 3.253, 6.27, 90.0, 90.0, 90.0]}, "face": "An ideal cut, bare and relaxed, with no search for a reconstruction or segregation. It has Si outermost. Of this plane's 4 ideal cuts it's the lowest in r²SCAN, at the exact composition. Of the 5 densest lattice planes that were compared, this has the lowest r²SCAN surface energy, as the mean of a cut's two sides. Those cuts are all between whole layers. A face with only part of its top layer wasn't among them, and can be lower.", "method": "Plane-wave PAW DFT, in a periodic slab of 104 atoms, 8.4 Å thick, with its lowest layers held, about 15 Å of vacuum and a dipole correction, at the perfect crystal's lattice at 0 K, with no spin–orbit coupling or zero-point energy. The learned potential PET-MAD proposed the starting structures, and gives none of the values. Structures and vibrations are r²SCAN's, without spin, with 0.25 eV of Gaussian smearing and k-points about 0.24 Å⁻¹ apart. Energies are single points on an interpolated mesh that is twice as fine, extrapolated from 0.15 eV of smearing to none, each with a search for lower electronic and magnetic states at 0.24 Å⁻¹. PBEsol and RPBE take those structures, scaled to their own volumes of the crystal. The smooth cutoff's middle is 570 eV in r²SCAN and 360 eV in the others. The vibrations of the saddle of hop 1, the saddle of hop 2, the saddle of hop 4 and the saddle of hop 5 were run separately, in 63 minutes on an H100, and aren't among its listed runs.", "lab_check": "This method missed its lab check. The main method differed from 11 measured barriers of a metal's own adatom, on faces of Al, Cu, Ir, Rh and W, by 22% on average (9 too high), and gave no value for 1 more. Our limit for passing is 20%. Vacancies, formation energies and compounds' faces are unchecked.", "our_tests": "In r²SCAN, on pure metals, larger slabs moved 47 defects' easiest barriers on average by 5% of their mean size (0.29 eV at most, and 8 by over 10%), their formation energies by 10% (0.22 eV, and 22), and 39 activation energies by 4% (0.28 eV, and 7). Denser k-points moved barriers and activation energies by under 1% on average, and δD's prefactor by up to twofold. Compounds' faces weren't tested so. A search can miss a lower form or route. ", "about": "As this defect travels it carries 1 Ir atom with it. A migration barrier is the highest saddle of the lowest route found on which the defect advances without end, over the lowest form that has the same atoms, which needn't lie on that route. How much it carries depends on its number too, so the activation energy adds its formation energy, with atoms taken from or given to the bulk. That is an effective energy at 300 °C, with the chemical potentials that the bulk's single defects set at the exact composition. δD is its number per area in equilibrium, with its vibrations' entropy, times its diffusion coefficient and an atom's volume, on a terrace with no steps or thermal expansion. Neither δD nor the activation energy is given where it forms for under 0.15 eV in this slab, since a face with so cheap a defect wouldn't stay as it was cut. Rates are from classical harmonic transition-state theory, with the forms in equilibrium with each other, and are poor for barriers under about 0.15 eV. All methods use r²SCAN's vibrations of all the free atoms, in which any mode under 0.4 THz counts as that, but for a saddle's unstable one. Diffusion is that of a walk on the listed hops. A hop with no prefactor of its own takes that of r²SCAN's limiting one, and a form with no vibrations of its own takes the entropy of r²SCAN's lowest. The walk's count of parallel paths can be threefold off. The temperatures stand for a working chip, an accelerated test and the hottest step in making its wiring, at zero pressure. The current's force isn't calculated here. Lengths are in Å, volumes in Å³, charges in e and moments in μB. Bader charges are rough, and are left out where the program found their basins unstable.", "search": {"about": "The potential tried the extra atom's hops, alone and in exchange with a neighbour. The defect could have at most two further misplaced atoms or empty sites, within about 5 Å, and no deeper than 1.6 Å. It sought no saddle over 7 eV. r²SCAN screened the likely hops by single points, and refined the lowest routes by climbing-image elastic bands.", "on the potential": {"forms": 27, "elastic bands": 651}, "in r²SCAN": {"single points": 41, "relaxations": 5, "elastic bands": 8}}, "supercell": [[11.0834, -7.0635, 0.0], [11.0834, 7.0635, 0.0], [0.0, 0.0, 24.0]], "top layers of the clean face, in r²SCAN": {"Si": {"mean Bader charge": 1.21}, "Ir": {"mean Bader charge": -1.36}}, "forms, with energies over each method's lowest": [{"form": 1, "energy, eV": {"r²SCAN": 0.0, "PBEsol": 0.0, "RPBE": 0.0}, "in r²SCAN": {"parts": [{"part": "Ir adatom", "height over the top": 0.69, "straight beneath": "Si, 2.3 down", "neighbours": {"Si": "1 at 2.23, 1 at 2.34", "Ir": "1 at 2.55, 1 at 2.64, 1 at 2.71, 1 at 2.82"}, "Bader charge": -1.03}], "structure": {"elements, in order": "Si24Ir16Si32Ir33", "positions": [[12.0891, -1.6901, 6.5], [12.8485, -5.2219, 6.5], [15.6194, -0.2375, 7.5789], [14.86, -3.7693, 7.5789], [12.0891, -0.1916, 9.3878], [12.8485, -3.7234, 9.3878], [17.6308, -1.6901, 6.5], [7.3068, 1.8417, 6.5], [21.161, -0.2375, 7.5789], [9.3183, 3.2942, 7.5789], [17.6308, -0.1916, 9.3878], [7.3068, 3.3402, 9.3878], [12.0891, 5.3734, 6.5], [12.8485, 1.8417, 6.5], [4.536, -0.2375, 7.5789], [14.86, 3.2942, 7.5789], [1.0057, -0.1916, 9.3878], [12.8485, 3.3402, 9.3878], [6.5474, -1.6901, 6.5], [18.3902, 1.8417, 6.5], [10.0777, -0.2375, 7.5789], [9.3183, -3.7693, 7.5789], [6.5474, -0.1916, 9.3878], [7.3068, -3.7234, 9.3878], [13.8466, -1.7315, 8.3542], [11.091, -5.2633, 8.3542], [11.0758, -2.2293, 8.6125], [2.7785, 1.3024, 8.6125], [19.3883, -1.7315, 8.3542], [5.5493, 1.8002, 8.3542], [16.6175, -2.2293, 8.6125], [8.3202, 1.3024, 8.6125], [2.7632, -1.7315, 8.3542], [11.091, 1.8002, 8.3542], [11.0758, 4.8342, 8.6125], [13.8619, 1.3024, 8.6125], [8.3049, -1.7315, 8.3542], [16.6327, 1.8002, 8.3542], [5.5341, -2.2293, 8.6125], [19.4036, 1.3024, 8.6125], [4.5275, 1.2879, 10.525], [14.858, -2.234, 10.5287], [12.1111, -5.6975, 12.3245], [12.7942, -2.2041, 12.3378], [15.5723, -4.1122, 13.4315], [14.9179, -0.5493, 13.4564], [12.4618, -4.1371, 15.3795], [12.8624, -0.5621, 14.9373], [10.0724, 1.2948, 10.5292], [9.3319, 4.8271, 10.5257], [6.5671, 1.3373, 12.3009], [18.3674, -2.2053, 12.3039], [10.0373, 2.9492, 13.4636], [20.4292, -0.6197, 13.4286], [6.5282, 2.9781, 14.9183], [18.3945, -0.5801, 14.9539], [15.6036, 1.2956, 10.5231], [3.7885, -2.2263, 10.5305], [12.1144, 1.3349, 12.3129], [12.8496, 4.8658, 12.3167], [15.5821, 2.956, 13.4714], [3.8439, -0.6011, 13.4759], [12.0808, 2.9745, 14.9301], [1.7625, -0.5638, 14.9226], [10.0671, -5.7917, 10.5003], [9.3256, -2.2312, 10.5131], [17.6232, 1.3248, 12.3106], [7.3105, -2.2124, 12.3342], [9.9727, -4.0744, 13.2898], [9.3748, -0.5702, 13.465], [6.546, -4.0856, 14.9803], [7.3124, -0.5178, 14.959], [13.8698, -0.2144, 11.2765], [11.0689, -3.7568, 11.2276], [11.1018, -0.7008, 11.4977], [13.8373, -4.209, 11.4858], [2.69, 1.46, 14.1377], [11.0899, -2.0235, 14.2707], [13.8904, -2.596, 14.3629], [19.4083, -0.2189, 11.2794], [5.5276, 3.3125, 11.2558], [16.6371, -0.6969, 11.4742], [8.3026, 2.8379, 11.4778], [8.2546, 1.4778, 14.1499], [16.6781, -2.0507, 14.1466], [5.5112, 0.9405, 14.3557], [8.3384, 4.46, 14.3649], [2.7925, -0.2048, 11.306], [11.0709, 3.3189, 11.2759], [11.1039, 6.3997, 11.5123], [13.8423, 2.8452, 11.4814], [13.8048, 1.4768, 14.1751], [11.1537, 4.993, 14.1433], [11.0649, 0.9393, 14.3683], [13.8982, 4.4666, 14.3843], [8.3373, -0.2286, 11.2931], [16.6138, 3.3095, 11.278], [5.5669, -0.6964, 11.4898], [8.2954, -4.2509, 11.4803], [19.3723, 1.4461, 14.2233], [5.6391, -2.0568, 14.1595], [16.6216, 0.946, 14.3934], [8.3482, -2.5548, 14.5103], [10.2482, -4.1394, 15.6112], [10.9906, -6.2242, 14.344]]}}}, {"form": 2, "energy, eV": {"r²SCAN": 0.46, "PBEsol": 0.42, "RPBE": 0.44}, "in r²SCAN": {"parts": [{"part": "Ir on Si's site", "site's depth under the top": 0.0}, {"part": "Si adatom", "height over the top": 0.89, "straight beneath": "Si, 2.5 down", "neighbours": {"Ir": "1 at 2.30, 1 at 2.39, 1 at 2.48, 1 at 2.77", "Si": "1 at 2.55"}}], "the parts' distances from each other, from an antisite's lattice site": [2.55]}}, {"form": 3, "energy, eV": {"r²SCAN": 0.75, "PBEsol": 0.93, "RPBE": 0.65}, "in r²SCAN": {"parts": [{"part": "Ir adatom", "height over the top": 1.5, "straight beneath": "no atom", "neighbours": {"Si": "2 at 2.30", "Ir": "1 at 2.62, 1 at 2.96"}, "moment": 0.49}]}}, {"form": 4, "energy, eV": {"r²SCAN": 0.97, "PBEsol": 1.0, "RPBE": 0.91}, "in r²SCAN": {"parts": [{"part": "Ir on Si's site", "site's depth under the top": 0.0}, {"part": "Si adatom", "height over the top": 1.42, "straight beneath": "no atom", "neighbours": {"Si": "1 at 2.27", "Ir": "1 at 2.32, 2 at 2.48"}}], "the parts' distances from each other, from an antisite's lattice site": [2.33]}}, {"form": 5, "energy, eV": {"r²SCAN": 1.27, "PBEsol": 1.33}, "in r²SCAN": {"parts": [{"part": "Ir adatom", "height over the top": 1.22, "straight beneath": "Ir, 4.7 down", "neighbours": {"Si": "1 at 2.22", "Ir": "1 at 2.48, 1 at 2.61"}}]}}], "hops, with energies likewise": [{"hop": 1, "from form": 3, "to form": 5, "moves": ["Ir goes 1.52 Å"], "saddle, eV": {"r²SCAN": 1.31, "PBEsol": 1.4, "RPBE": 1.18}, "r²SCAN Vineyard prefactor from form 1, THz": 3.7}, {"hop": 2, "from form": 1, "to form": 5, "moves": ["Ir goes 2.01 Å"], "saddle, eV": {"r²SCAN": 1.33, "PBEsol": 1.29}, "r²SCAN Vineyard prefactor from form 1, THz": 2.4}, {"hop": 3, "from form": 3, "to form": 1, "moves": ["Ir goes 2.66 Å"], "saddle, eV": {"r²SCAN": 1.42, "PBEsol": 1.52, "RPBE": 1.3}, "r²SCAN Vineyard prefactor from form 1, THz": 4.6}, {"hop": 4, "from form": 2, "to form": 3, "moves": ["Si goes 2.48 Å, from off the sites to Si's site", "Ir goes 2.2 Å, from Si's site to off the sites"], "saddle, eV": {"r²SCAN": 1.71, "PBEsol": 1.75, "RPBE": 1.56}, "r²SCAN Vineyard prefactor from form 1, THz": 39.0}, {"hop": 5, "from form": 1, "to form": 4, "moves": ["Si goes 2.11 Å, from Si's site to off the sites", "Ir goes 1.64 Å, from off the sites to Si's site"], "saddle, eV": {"r²SCAN": 1.74, "PBEsol": 1.78, "RPBE": 1.57}, "r²SCAN Vineyard prefactor from form 1, THz": 16.0}, {"hop": 6, "from form": 4, "to form": 2, "moves": ["Si goes 3.36 Å"], "saddle, eV": {"r²SCAN": 1.78, "PBEsol": 1.71, "RPBE": 1.6}, "r²SCAN Vineyard prefactor from form 1, THz": 46.0}, {"hop": 7, "from form": 3, "to form": 1, "moves": ["Ir goes 3.31 Å"], "saddle, eV": {"r²SCAN": 1.8, "PBEsol": 1.98, "RPBE": 1.65}, "r²SCAN Vineyard prefactor from form 1, THz": 3.2}], "directions": {"along [100]": {"the hops in one period of r²SCAN's route, each in some orientation and sense": [6, 4, 1, 2, 5], "limiting hop": {"r²SCAN": 6, "PBEsol": 5, "RPBE": 6}, "migration barrier, eV": {"r²SCAN": 1.78, "PBEsol": 1.78, "RPBE": 1.6, "spread": "0.18 eV, or 11% of their mean size"}, "activation energy, with its formation, eV": {"r²SCAN": 2.9, "PBEsol": 2.99, "RPBE": 2.61, "spread": "0.38 eV, or 13% of their mean size"}, "rates": {"r²SCAN unstable mode, i THz": 4.3, "r²SCAN Vineyard prefactor from form 1, in the fixed cell, THz": 46.0, "prefactor in a method with another limiting hop or lowest form, from r²SCAN's vibrations of those, as used, THz": {"PBEsol": 16.0}, "log10 of the passages over one such saddle each way, per second, over the number of defects in the lowest form": {"100 °C": {"r²SCAN": -10.3, "PBEsol": -10.9, "RPBE": -8.0, "spread": 2.9}, "300 °C": {"r²SCAN": -2.0, "PBEsol": -2.5, "RPBE": -0.4, "spread": 2.1}, "400 °C": {"r²SCAN": 0.4, "PBEsol": -0.2, "RPBE": 1.7, "spread": 1.9}}}, "log10 of the defect's own diffusion coefficient at 300 °C, in cm²/s": {"r²SCAN": -16.8, "PBEsol": -17.1, "RPBE": -15.4}, "log10 of δD, in cm³/s": {"100 °C": {"r²SCAN": -48.2, "PBEsol": -49.5, "RPBE": -44.3, "spread": 5.2}, "300 °C": {"r²SCAN": -34.6, "PBEsol": -35.4, "RPBE": -32.1, "spread": 3.3}, "400 °C": {"r²SCAN": -30.8, "PBEsol": -31.5, "RPBE": -28.7, "spread": 2.8}}, "limiting saddle, in r²SCAN": {"moving atoms": [{"element": "Si", "off the straight line": 0.9, "neighbours": {"Ir": "1 at 2.35, 1 at 2.38", "Si": "1 at 2.80"}, "Bader charge": 0.81}], "structure": {"elements, in order": "Si24Ir16Si32Ir33", "positions": [[12.0891, -1.6901, 6.5], [12.8485, -5.2219, 6.5], [15.6194, -0.2375, 7.5789], [14.86, -3.7693, 7.5789], [12.0891, -0.1916, 9.3878], [12.8485, -3.7234, 9.3878], [17.6308, -1.6901, 6.5], [7.3068, 1.8417, 6.5], [21.161, -0.2375, 7.5789], [9.3183, 3.2942, 7.5789], [17.6308, -0.1916, 9.3878], [7.3068, 3.3402, 9.3878], [12.0891, 5.3734, 6.5], [12.8485, 1.8417, 6.5], [4.536, -0.2375, 7.5789], [14.86, 3.2942, 7.5789], [1.0057, -0.1916, 9.3878], [12.8485, 3.3402, 9.3878], [6.5474, -1.6901, 6.5], [18.3902, 1.8417, 6.5], [10.0777, -0.2375, 7.5789], [9.3183, -3.7693, 7.5789], [6.5474, -0.1916, 9.3878], [7.3068, -3.7234, 9.3878], [13.8466, -1.7315, 8.3542], [11.091, -5.2633, 8.3542], [11.0758, -2.2293, 8.6125], [2.7785, 1.3024, 8.6125], [19.3883, -1.7315, 8.3542], [5.5493, 1.8002, 8.3542], [16.6175, -2.2293, 8.6125], [8.3202, 1.3024, 8.6125], [2.7632, -1.7315, 8.3542], [11.091, 1.8002, 8.3542], [11.0758, 4.8342, 8.6125], [13.8619, 1.3024, 8.6125], [8.3049, -1.7315, 8.3542], [16.6327, 1.8002, 8.3542], [5.5341, -2.2293, 8.6125], [19.4036, 1.3024, 8.6125], [4.5386, 1.2765, 10.517], [14.8873, -2.2379, 10.515], [12.1405, -5.7358, 12.2833], [12.8689, -2.2041, 12.2437], [15.5449, -4.1483, 13.4407], [14.8717, -0.613, 13.47], [12.8657, -0.5663, 15.0724], [10.0741, 1.2981, 10.5197], [9.3215, 4.8141, 10.5275], [6.5674, 1.3238, 12.3169], [18.3556, -2.2146, 12.3008], [10.0145, 2.93, 13.4769], [20.4115, -0.6574, 13.4328], [6.494, 2.9515, 14.942], [18.3756, -0.5898, 14.9237], [15.6163, 1.295, 10.5276], [3.7878, -2.2568, 10.5255], [12.1042, 1.3247, 12.3167], [12.8312, 4.8652, 12.302], [15.5706, 2.9185, 13.4682], [3.8119, -0.582, 13.4404], [12.0845, 2.9409, 14.9184], [1.7921, -0.6184, 15.0235], [10.0674, -5.766, 10.5273], [9.3363, -2.2465, 10.5178], [17.6564, 1.3267, 12.3122], [7.3035, -2.1902, 12.297], [10.1101, -4.1798, 13.4943], [9.3247, -0.5488, 13.3848], [6.5644, -4.1178, 14.9046], [7.3156, -0.5825, 14.9347], [10.9732, -2.1983, 16.3452], [13.8768, -0.221, 11.2707], [11.0792, -3.7422, 11.2942], [11.098, -0.6793, 11.4587], [13.8592, -4.2638, 11.4723], [2.6532, 1.436, 14.1883], [11.0936, -1.9903, 14.0054], [11.0712, -6.319, 14.2597], [13.7956, -2.6299, 14.3433], [19.4025, -0.2238, 11.2602], [5.5286, 3.3062, 11.2659], [16.6377, -0.6927, 11.4852], [8.2984, 2.8227, 11.4825], [8.2365, 1.4613, 14.1936], [16.6353, -2.0975, 14.1425], [5.4952, 0.9099, 14.3676], [8.3057, 4.4401, 14.3657], [2.7811, -0.2342, 11.2407], [11.0652, 3.3139, 11.2888], [11.0817, 6.3621, 11.4846], [13.8396, 2.8303, 11.4959], [13.7936, 1.4315, 14.1775], [11.1555, 4.9557, 14.1585], [11.0483, 0.916, 14.3731], [13.8974, 4.4517, 14.3527], [8.3163, -0.224, 11.2206], [16.6153, 3.3108, 11.2864], [5.549, -0.694, 11.4802], [8.3097, -4.2163, 11.4859], [19.3523, 1.43, 14.1337], [5.626, -2.084, 14.118], [16.5953, 0.9051, 14.3664], [8.3739, -2.616, 14.3858], [11.8347, -4.1276, 15.2591]]}}}, "across [100]": {"the hops in one period of r²SCAN's route, each in some orientation and sense": [3, 2, 1, 3, 2, 1], "limiting hop": {"r²SCAN": 3, "PBEsol": 3, "RPBE": 3}, "migration barrier, eV": {"r²SCAN": 1.42, "PBEsol": 1.52, "RPBE": 1.3, "spread": "0.22 eV, or 15% of their mean size"}, "activation energy, with its formation, eV": {"r²SCAN": 2.54, "PBEsol": 2.72, "RPBE": 2.31, "spread": "0.41 eV, or 16% of their mean size"}, "rates": {"r²SCAN unstable mode, i THz": 1.4, "r²SCAN Vineyard prefactor from form 1, in the fixed cell, THz": 4.6, "log10 of the passages over one such saddle each way, per second, over the number of defects in the lowest form": {"100 °C": {"r²SCAN": -6.4, "PBEsol": -7.8, "RPBE": -4.9, "spread": 2.9}, "300 °C": {"r²SCAN": 0.2, "PBEsol": -0.7}, "400 °C": {"r²SCAN": 2.1, "PBEsol": 1.3, "RPBE": 2.9, "spread": 1.6}}}, "log10 of the defect's own diffusion coefficient at 300 °C, in cm²/s": {"r²SCAN": -14.8, "PBEsol": -15.6, "RPBE": -13.8}, "log10 of δD, in cm³/s": {"100 °C": {"r²SCAN": -44.5, "PBEsol": -46.7, "RPBE": -41.3, "spread": 5.4}, "300 °C": {"r²SCAN": -32.6, "PBEsol": -33.9, "RPBE": -30.5, "spread": 3.4}, "400 °C": {"r²SCAN": -29.3, "PBEsol": -30.4, "RPBE": -27.5, "spread": 2.9}}, "limiting saddle, in r²SCAN": {"moving atoms": [{"element": "Ir", "off the straight line": 0.71, "neighbours": {"Si": "1 at 2.26", "Ir": "1 at 2.50, 1 at 2.76"}, "Bader charge": -0.6, "moment": 0.75}], "structure": {"elements, in order": "Si24Ir16Si32Ir33", "positions": [[12.0891, -1.6901, 6.5], [12.8485, -5.2219, 6.5], [15.6194, -0.2375, 7.5789], [14.86, -3.7693, 7.5789], [12.0891, -0.1916, 9.3878], [12.8485, -3.7234, 9.3878], [17.6308, -1.6901, 6.5], [7.3068, 1.8417, 6.5], [21.161, -0.2375, 7.5789], [9.3183, 3.2942, 7.5789], [17.6308, -0.1916, 9.3878], [7.3068, 3.3402, 9.3878], [12.0891, 5.3734, 6.5], [12.8485, 1.8417, 6.5], [4.536, -0.2375, 7.5789], [14.86, 3.2942, 7.5789], [1.0057, -0.1916, 9.3878], [12.8485, 3.3402, 9.3878], [6.5474, -1.6901, 6.5], [18.3902, 1.8417, 6.5], [10.0777, -0.2375, 7.5789], [9.3183, -3.7693, 7.5789], [6.5474, -0.1916, 9.3878], [7.3068, -3.7234, 9.3878], [13.8466, -1.7315, 8.3542], [11.091, -5.2633, 8.3542], [11.0758, -2.2293, 8.6125], [2.7785, 1.3024, 8.6125], [19.3883, -1.7315, 8.3542], [5.5493, 1.8002, 8.3542], [16.6175, -2.2293, 8.6125], [8.3202, 1.3024, 8.6125], [2.7632, -1.7315, 8.3542], [11.091, 1.8002, 8.3542], [11.0758, 4.8342, 8.6125], [13.8619, 1.3024, 8.6125], [8.3049, -1.7315, 8.3542], [16.6327, 1.8002, 8.3542], [5.5341, -2.2293, 8.6125], [19.4036, 1.3024, 8.6125], [4.5383, 1.2732, 10.5296], [14.8941, -2.2499, 10.51], [12.1229, -5.7475, 12.3322], [12.8686, -2.1866, 12.1981], [15.5512, -4.1717, 13.4732], [14.8612, -0.6348, 13.473], [11.9944, -4.1034, 15.1453], [12.7746, -0.6948, 14.9823], [10.0643, 1.2894, 10.5136], [9.3325, 4.8117, 10.5278], [6.5674, 1.3078, 12.3204], [18.3772, -2.2145, 12.299], [10.019, 2.9234, 13.4625], [20.4548, -0.6237, 13.4581], [6.5279, 2.9501, 14.9295], [18.3743, -0.601, 14.9203], [15.6189, 1.2958, 10.5255], [3.7888, -2.2507, 10.532], [12.1165, 1.306, 12.3125], [12.8412, 4.8549, 12.306], [15.5615, 2.9007, 13.486], [3.8316, -0.5986, 13.4717], [12.0919, 2.922, 14.9225], [1.7658, -0.5975, 14.9415], [10.0752, -5.7849, 10.5269], [9.3182, -2.267, 10.5103], [17.6332, 1.3125, 12.3171], [7.3213, -2.2295, 12.3458], [10.0108, -4.219, 13.4071], [9.3289, -0.5754, 13.3912], [6.5632, -4.1245, 14.9531], [7.3297, -0.5794, 14.9833], [13.8772, -0.2192, 11.2463], [11.0723, -3.7441, 11.2666], [11.0829, -0.6752, 11.4244], [13.8558, -4.2527, 11.4807], [2.6774, 1.4339, 14.2061], [11.0674, -2.1311, 13.8072], [11.0349, -6.1638, 14.3572], [13.8007, -2.6906, 14.2667], [19.4126, -0.2377, 11.2749], [5.5346, 3.2985, 11.2905], [16.6405, -0.6993, 11.4706], [8.3013, 2.8111, 11.4753], [8.2496, 1.4485, 14.1797], [16.6693, -2.1011, 14.1082], [5.5185, 0.8973, 14.3844], [8.3319, 4.4374, 14.3657], [2.7842, -0.2296, 11.2754], [11.0691, 3.3011, 11.288], [11.1002, 6.3604, 11.4785], [13.8412, 2.8222, 11.4873], [13.7761, 1.4004, 14.1877], [11.1558, 4.9576, 14.1526], [11.0393, 0.8816, 14.3594], [13.8975, 4.433, 14.3559], [8.3102, -0.2574, 11.244], [16.612, 3.3031, 11.2998], [5.5532, -0.7093, 11.4859], [8.2954, -4.2535, 11.4786], [19.3153, 1.4368, 14.1378], [5.6645, -2.0991, 14.1235], [16.5788, 0.8925, 14.3781], [8.4146, -2.6134, 14.5922], [-0.4446, 4.4203, 16.2181]]}}}}, "for reference, copper's adatom on (111), calculated alike": {"migration barrier, eV": {"r²SCAN": 0.05, "PBEsol": 0.05, "RPBE": 0.05}, "activation energy, with its formation, eV": {"r²SCAN": 0.94, "PBEsol": 0.99, "RPBE": 0.75}}, "doubts": ["Some of these results are doubtful; see the notes after them."], "notes_on_the_results": {"doubts": ["The potential's search left paths untried or unsettled that might be lower along [100].", "The search found other magnetic states, lower by up to 0.13 eV in r²SCAN. Their energies are used, but their structures weren't relaxed again. r²SCAN tends to overstate metals' magnetism.", "The crystal distorts easily: one vacancy or antisite can shift half of the bulk cell's atoms by about 0.05 Å or more, so its defects' energies and entropies may depend on the cell more than most crystals' do."]}, "run_times": ["r²SCAN relaxation of the crystal, and its stresses in each functional, in the DFT code (8 atoms): 102 s on 16 vCPUs (AMD EPYC).", "r²SCAN relaxation of the clean face in the DFT code (26 atoms): 48 s on 16 vCPUs (AMD EPYC).", "r²SCAN relaxation (104 atoms): 92 s on 16 vCPUs (AMD EPYC).", "r²SCAN single point, with a search for lower electronic states, in the DFT code, in which at least one calculation stopped for want of memory (104 atoms): 1,211 s on 16 vCPUs (AMD EPYC).", "r²SCAN single point, with a search for lower electronic states, in the DFT code (104 atoms): 594 s on 32 vCPUs (AMD EPYC).", "PBEsol single point, with a search for lower electronic states, in the DFT code, 13 runs (104 to 105 atoms): 15 to 30 s each on one H200.", "RPBE single point, with a search for lower electronic states, in the DFT code, 13 runs (104 to 105 atoms): 16 to 28 s each on one H200.", "r²SCAN vibrations in the DFT code, 5 runs (104 to 105 atoms): 111 to 816 s each on one H200.", "search for forms and paths on a learned potential (105 atoms): 5,299 s on 16 vCPUs (AMD EPYC).", "r²SCAN single points on proposed structures in the DFT code, 7 runs (105 atoms): 17 to 24 s each on one H200.", "r²SCAN relaxation, 5 runs (105 atoms): 10 to 18 s each on one H200.", "r²SCAN climbing-image elastic band in the DFT code, 8 runs (105 atoms): 35 to 64 s each on one H200.", "r²SCAN single point, with a search for lower electronic states, in the DFT code, 12 runs (105 atoms): 47 to 88 s each on one H200."]}